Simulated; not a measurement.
{"title": "F• breaking the last Ge–Ge back bond of (*Ge)GeF₃, on Ge(111), with one H on each top Ge atom", "sort": "a radical's attack on the last back bond", "process": "chemical etching, by neutral molecules or atoms in a vacuum, with no ions, light or solvent", "equation": "(*Ge)GeF₃ + F(g) → *Ge• + GeF₄(g)", "notation": "A star marks an atom that is bound to the rest of the solid, a dot a dangling bond, and (g) one molecule or atom in the gas.", "surface": "Ge(111), with one H on each top Ge atom. In place of one H, a further Ge atom with F, F and F was bound to the surface.", "molecules": ["F, fluorine atom"], "series": [{"series": "A radical breaks one of a surface atom's bonds (the surface: Ge(111), with one H on each top Ge atom; the site: 1; the bond: to *Ge (a back bond); the atom's end groups: F₃; the atom's bonds to the solid: 1; the atom that the radical attacks: the reacting one; the added atom: Ge)", "what_changes": "the etchant", "here": "F"}, {"series": "A radical breaks one of a surface atom's bonds (the etchant: X; the surface: Ge(111), with one H on each top Ge atom; the site: 1; the bond: to *Ge (a back bond); the atom's end groups: X₃; the atom's bonds to the solid: 1; the atom that the radical attacks: the reacting one; the added atom: Ge)", "what_changes": "the halogen X", "here": "F"}], "method": {"slab": "The slab was cut from the bulk crystal, with 3 bilayers and an H-capped back. The lowest bilayer and its H are held. For this record DFT relaxed all but the 27 held atoms of the slab's 75 (Ge₅₅H₁₇F₃), in a periodic cell of 12.00 by 12.00 Å at 120° (1.25 nm²) that is 27.5 Å high.", "dft": "Plane-wave PAW DFT, with a cutoff of 570 eV (around which the plane waves fade out), a 2×2 mesh of k-points shifted from Γ by 0.5 and 0.5 of a step, Gaussian smearing of 0.01 eV and a dipole correction. Each gas is one molecule in a box, at the same cutoff. Structures were converged on r²SCAN+rVV10's own forces, to 0.03 eV/Å unless a doubt says otherwise, by our optimiser, in which a learned potential only chooses the next point. Each energy is then a single point with a search for lower electronic states, magnetic ones included. The values in HSE06-D3(BJ), rev-vdW-DF2 and RPBE are such single points on r²SCAN+rVV10's structures, and not those methods' own minima or saddles. RPBE has no dispersion term, so can put a state that dispersion binds, as it does a large adsorbed molecule, far too high.", "search": "Paths were searched with the potential PET-MAD (PET-MAD-S 1.6, learned from r²SCAN without spin), with D3(BJ) added. From 1 choice of reacting atoms it relaxed 95 poses with the bonds half made, tried to climb from 2 of them to saddles, and drove the bonds from 10 other starts, and found 9 paths, repeats included. 3 of the lowest paths were then tried in DFT. The record gives one that runs downhill from the gas if there is one, and otherwise the lowest, preferring those without side reactions. A lower path, or another reaction altogether, may exist. Any barrier between the gas and the path's start wasn't searched for in DFT. Beside those counts, a second search from 21 new starts, with another learned potential, offered DFT one further path. Paths that begin after some other reaction were refused. The lowest product was also sought by a second search, from new starts. In a further try DFT led the etchant to the bond along 5 open lines, which PET-MAD had helped to choose. On a line, one of the etchant's atoms was held near points 0.2 Å apart while the rest relaxed roughly, and was then let go. Saddles were sought freely from the humps of any line that ended as asked. Of 5 starts, 5 gave the step's new bonds with no other change, and none took the etchant to another atom or bond. That gave no whole path that could be used.", "zero_point_terms": "They are harmonic, from the vibrations of 9 atoms at and around the reacting bonds, with all the others held.", "warnings": "The optimiser's points go through the program's interface for dynamics, which can warn of a trajectory's energy whenever the search jumps to an unrelated structure. A real change of electronic state at a given structure shows against its single point, and is then listed as a doubt."}, "known_errors": ["For five abstractions of H from silanes and germane by H or Br atoms in the gas, whose measured activation energies are 0.03 to 0.22 eV, r²SCAN+rVV10 and HSE06-D3(BJ) gave no barrier, and CCSD(T) on r²SCAN+rVV10's paths was 67% too low, so all missed our mark. The highest step of one atom's removal didn't predict the measured activation energies of eight whole etches of Si and SiO₂, and missed our mark. Three of those, all by halogens or their atoms, had a stage for which no path to a stable product was found, and the other five were off by 0.8 eV on average (about 80%).", "In a random 44 steps with a whole barrier, a harder search from another seed moved that by a mean 0.04 eV (3%), and lowered no highest saddle by over 0.05 eV, but in two it found only a barrier 0.3 or 0.5 eV (5 or 48%) higher. Of eight with a partial or stray path, it lowered one by 1.05 eV (75% of those barriers' mean). Of 11 with no barrier, it gave a saddle in one. ", "Energies are electronic ones, extrapolated to no smearing, with no zero-point, thermal or entropy terms and no spin–orbit coupling. They hold for this slab and coverage, and the slab's size wasn't varied for this case."], "doubts": ["Semilocal DFT spreads an unpaired electron too widely, which usually lowers a radical's barriers, and can remove them.", "Some of these results are doubtful; see the notes after them."], "reacting_bonds": {"mechanism_searched": "The radical binds to the reacting Ge atom, and the bond parts. An attack on the bond's other atom is another step.", "site_and_mechanism": "directly", "bonds_to_form": ["Ge72–F76"], "bonds_to_break": ["Ge72–Ge46"]}, "outcome": "No saddle was found. The atoms were dragged into the product's bonding, and fell out of it when they were let go. So as far as it was followed, the step needs only the rise to the products apart. The rest of the way to the gas wasn't calculated. ", "values": [{"quantity": "rise with no saddle", "definition": "The energy of the products apart less that of the path's start. r²SCAN+rVV10 found no saddle on the way. The other methods didn't test for one.", "eV": {"r²SCAN+rVV10": 0.8, "HSE06-D3(BJ)": 0.76, "rev-vdW-DF2": 0.63, "RPBE": 0.05}, "agreement": "The slab's 3 methods with dispersion span 0.17 eV, or 21% of r²SCAN+rVV10's value.", "zero_point_term_to_add_eV": {"r²SCAN+rVV10": 0.0}}, {"quantity": "reaction energy", "definition": "The energy of the products apart less that of the reactants apart. It's negative where the step releases energy. The surface after was relaxed from this path's end, and may not be in its lowest form.", "eV": {"r²SCAN+rVV10": -2.31, "HSE06-D3(BJ)": -1.88, "rev-vdW-DF2": -2.8, "RPBE": -2.91}, "agreement": "The slab's 3 methods with dispersion agree on the sign, and span 0.92 eV, or 40% of r²SCAN+rVV10's value. RPBE, without dispersion, has the same sign as r²SCAN+rVV10.", "zero_point_term_to_add_eV": {"r²SCAN+rVV10": 0.05}}, {"quantity": "reaction energy to the lowest product found", "definition": "The same equation's energy, to the lowest product of a separate search over sites and conformers, which a learned potential proposed and DFT relaxed. No path to that product was calculated. This case's series take this value. Its route or site: directly. In it Ge46 is bonded to Ge40, Ge39 and Ge37. r²SCAN+rVV10 chose that product, and in rev-vdW-DF2 and RPBE the record's other one is lower.", "eV": {"r²SCAN+rVV10": -2.36, "HSE06-D3(BJ)": -2.11, "rev-vdW-DF2": -2.51, "RPBE": -2.63}, "agreement": "The slab's 3 methods with dispersion agree on the sign, and span 0.40 eV, or 17% of r²SCAN+rVV10's value. RPBE, without dispersion, has the same sign as r²SCAN+rVV10."}], "states": {"about": "All of these are r²SCAN+rVV10's, unless a key names another method. An atom's number is its place in the cell, and a bonded neighbour is any atom within about 1.3 times the sum of the covalent radii, which at a saddle can be a mere contact. Energies count from the surface before the step, with any arriving gas far away. Bader's charges are left out where their basins were doubtful, and on a slab with covalent bonds between like atoms, where their signs can mislead. Löwdin's are on another scale, and are too positive by the electrons that their orbitals miss, as their mean shows. Atoms' moments are Hirshfeld's. A slab's gap and edges are those of the whole thin slab at its k-points, surface states and underside included, so they aren't the material's own. Those points omit Γ, so they can overstate even the slab's gap, and serve only to compare states. Where a molecule has no bound empty level, its LUMO is a state of its box. The dipole is the whole cell's, and is positive where its positive end is on top.", "in_order": [{"state": "the surface before the step", "is": "a minimum", "lengths_Å": {"Ge72–Ge46": 2.41}, "bonded_neighbours_Å": {"Ge46": "Ge72 2.41, Ge40 2.44, Ge39 2.44, Ge37 2.44", "Ge72": "F75 1.73, F74 1.73, F73 1.73, Ge46 2.41"}, "loewdin_charges_e": {"Ge46": -0.06, "Ge72": 1.5, "mean of all atoms": 0.03}, "gap_eV": {"r²SCAN+rVV10": 1.48, "HSE06-D3(BJ)": 1.82}, "band_edges_from_the_vacuum_eV": {"r²SCAN+rVV10": {"highest_filled": -5.54, "lowest_empty": -4.06}, "HSE06-D3(BJ)": {"highest_filled": -5.73, "lowest_empty": -3.91}}, "dipole_e_Å": -0.58}, {"state": "the arriving gas", "is": "an atom of F", "bonded_neighbours_Å": {"F76": "none"}, "loewdin_charges_e": {"F76": 0.0, "mean of all atoms": 0.0}, "moments_muB": {"molecule": 1.0, "F76": 1.0}}, {"state": "the path's start", "is": "a minimum", "energy_eV": -3.11, "lengths_Å": {"Ge72–F76": 1.72, "Ge72–Ge46": 2.49}, "bonded_neighbours_Å": {"Ge46": "Ge37 2.43, Ge39 2.45, Ge40 2.45, Ge72 2.49", "Ge72": "F76 1.72, F73 1.77, F74 1.77, F75 1.77, Ge46 2.49", "F76": "Ge72 1.72"}, "loewdin_charges_e": {"Ge46": -0.03, "Ge72": 1.69, "F76": -0.49, "mean of all atoms": 0.03}, "gap_eV": {"r²SCAN+rVV10": 0.0, "HSE06-D3(BJ)": 0.0}, "dipole_e_Å": -1.24}, {"state": "the path's end", "is": "no minimum, but the point to which the atoms were dragged", "energy_eV": -2.53, "lengths_Å": {"Ge72–F76": 1.69, "Ge72–Ge46": 4.03}}, {"state": "the surface after the step", "is": "a minimum", "bonded_neighbours_Å": {"Ge46": "Ge37 2.49, Ge40 2.52, Ge39 2.52"}, "loewdin_charges_e": {"Ge46": -0.1, "mean of all atoms": 0.03}, "gap_eV": {"r²SCAN+rVV10": 0.0, "HSE06-D3(BJ)": 0.0}, "dipole_e_Å": -0.22}, {"state": "the leaving gas", "is": "a molecule of GeF₄", "lengths_Å": {"Ge72–F76": 1.69}, "bonded_neighbours_Å": {"Ge72": "F75 1.69, F73 1.69, F74 1.69, F76 1.69", "F76": "Ge72 1.69"}, "loewdin_charges_e": {"Ge72": 2.04, "F76": -0.45, "mean of all atoms": 0.05}, "homo_lumo_gap_eV": {"r²SCAN+rVV10": 8.29, "HSE06-D3(BJ)": 9.84}}]}, "structures": {"about": "Positions in Å of the reacting groups and the atoms that hold them, with the vacuum along +z. The minima and saddles are r²SCAN+rVV10's. The slab is periodic in its plane, so two bonded atoms may be printed a cell apart.", "the path's start": "Ge37 2.04 8.06 14.06; Ge39 4.01 4.65 14.06; Ge40 5.98 8.06 14.06; Ge46 4.00 6.93 14.96; Ge72 4.00 6.92 17.45; F73 5.54 6.04 17.34; F74 4.01 8.69 17.34; F75 2.47 6.03 17.33; F76 4.00 6.92 19.17", "the surface after the step": "Ge37 2.15 8.00 14.11; Ge39 4.02 4.76 14.10; Ge40 5.89 8.00 14.10; Ge46 4.00 6.93 15.38"}, "notes_on_the_results": {"doubts": ["Another proposed path, which might be lower, came to nothing in DFT. It reacted in another way first.", "One of the potential's lowest adsorbed complexes reacted as DFT relaxed it, by this step or another, so there may be a way with no barrier.", "In the path's start and the surface after the step the total moment doesn't fit the number of electrons, since levels are partly filled over the k-points. That is no true spin state of one reacting site."]}, "run_times": ["relaxations with the learned potential PET-MAD and D3(BJ) (75 atoms): 30 s on 8 vCPUs (Intel Xeon).", "r²SCAN+rVV10 relaxation, with the learned potential PET-MAD choosing the steps, 8 runs (71 to 76 atoms): 54 to 4,604 s each on 16 vCPUs (AMD EPYC, Intel Xeon).", "r²SCAN+rVV10 single point, with a search for lower electronic states, 10 runs (71 to 76 atoms): 168 to 545 s each on 16 vCPUs (AMD EPYC, AMD EPYC 9755, Intel Xeon).", "search for the step's paths with the learned potential PET-MAD and D3(BJ) (76 atoms): 1,045 s on 16 vCPUs (AMD EPYC).", "starts for a second search with the learned potential PET-MAD and D3(BJ) (76 atoms): 88 s on 8 vCPUs (AMD EPYC).", "searches for saddles and their ends with a learned potential, and not DFT (76 atoms): 212 s on one shared H100.", "single points on a second search's paths with the learned potential PET-MAD and D3(BJ) (76 atoms): 59 s on 4 vCPUs (AMD EPYC).", "r²SCAN+rVV10 relaxation of a molecule in the DFT code, with the learned potential PET-MAD choosing the steps, 3 runs (1 to 5 atoms): 19 to 37 s each on 8 vCPUs (AMD EPYC, Intel Xeon).", "r²SCAN+rVV10 single point of a molecule in the DFT code, with a search for lower electronic states, 3 runs (1 to 5 atoms): 15 to 22 s each on 8 vCPUs (AMD EPYC).", "r²SCAN+rVV10 search for saddles and their ends in the DFT code, with the learned potential PET-MAD choosing the steps, 2 runs (76 atoms): 2,814 to 12,982 s each on 16 vCPUs (AMD EPYC, Intel Xeon).", "search for the lowest product with the learned potential PET-MAD and D3(BJ) (76 atoms): 73 s on 16 vCPUs (AMD EPYC).", "first guesses at the step's saddles with the learned potential PET-MAD and D3(BJ) (76 atoms): 84 s on 16 vCPUs (AMD EPYC).", "relaxations with a learned potential, and not DFT (71 atoms): 5 s on one shared H100.", "checks of the proposed structures with the learned potential PET-MAD and D3(BJ) (76 atoms): 26 s on 8 vCPUs (Intel Xeon).", "rev-vdW-DF2 single point, with a search for lower electronic states, 2 runs (71 to 75 atoms): 126 to 166 s each on 16 vCPUs (AMD EPYC, Intel Xeon).", "RPBE single point, with a search for lower electronic states, 2 runs (71 to 75 atoms): 67 to 112 s each on 16 vCPUs (AMD EPYC).", "HSE06-D3(BJ) single point, with a search for lower electronic states (71 atoms): 22 s on one H100.", "rev-vdW-DF2 single point of a molecule in the DFT code, with a search for lower electronic states, 2 runs (1 to 5 atoms): 17 to 19 s each on 8 vCPUs (AMD EPYC, Intel Xeon).", "RPBE single point of a molecule in the DFT code, with a search for lower electronic states, 2 runs (1 to 5 atoms): 8 to 11 s each on 8 vCPUs (AMD EPYC).", "HSE06-D3(BJ) single point of a molecule in the DFT code, with a search for lower electronic states, 2 runs (1 to 5 atoms): 10 to 15 s each on 8 vCPUs (AMD EPYC).", "HSE06-D3(BJ) single point, with a search for lower electronic states (75 atoms): 789 s on 16 vCPUs (AMD EPYC).", "rev-vdW-DF2 single points on 2 structures in the DFT code, with a search for lower electronic states (76 atoms): 302 s on 16 vCPUs (AMD EPYC).", "RPBE single points on 2 structures in the DFT code, with a search for lower electronic states (76 atoms): 269 s on 16 vCPUs (AMD EPYC).", "HSE06-D3(BJ) single points on 2 structures in the DFT code, with a search for lower electronic states (76 atoms): 46 s on one H100.", "r²SCAN+rVV10 force constants by finite differences in the DFT code, 3 runs (71 to 76 atoms): 891 to 3,935 s each on 16 vCPUs (AMD EPYC, Intel Xeon).", "r²SCAN+rVV10 force constants by finite differences in the DFT code, 2 runs (1 to 5 atoms): 24 to 125 s each on 8 vCPUs (AMD EPYC, Intel Xeon).", "search for open lines to the bond with the learned potential PET-MAD and D3(BJ) (76 atoms): 740 s on 16 vCPUs (AMD EPYC).", "r²SCAN+rVV10 search for a direct attack in the DFT code, with the learned potential PET-MAD choosing the steps, 5 runs (76 atoms): 2,851 to 10,553 s each on 16 vCPUs (AMD EPYC, Intel Xeon)."]}